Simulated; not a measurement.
{"material": "amorphous ScTaO₄ on monolayer MoS₂", "family": "amorphous insulators on monolayer channels", "design": {"channel": "MoS2", "host": "Ta", "guest": "Sc", "share": 0.5, "nitrogen": 0}, "what": "one periodic stack of amorphous ScTaO₄ and monolayer MoS₂, with two interfaces", "formula": "Mo12Sc19Ta19H8O80S24", "method": "A stack is periodic, with one perfect trigonal prismatic sheet of 12 formula units between the two faces of a film of the insulator. The film was melted and quenched alone by the learned potential PET-MAD, with every mass set to 25 u, and four hydrogens on each face, which extra anions balance (two H₂O in an oxide). Restraints kept it within 21 Å, the anions apart, and each hydrogen on an anion near its face. That potential, with D3's dispersion, laid the sheet on the film and set the stack's height. Then r²SCAN+rVV10 relaxed its atoms for up to about eight steps at Γ, and r²SCAN at one other k-point lined up the sheet and the film's middle by the potentials at their atoms. The insulator's edges are medians over 6 cells of the glass alone, which PET-MAD quenched and r²SCAN relaxed. They are from PBE0 with 1/ε∞ of exact exchange, in one snapshot of PET-MAD's zero-point and 300 K vibrations. The sheet is cut from the 2H crystal, as r²SCAN+rVV10 relaxes that. Its edges are the free sheet's in HSE06, each moved as spin–orbit coupling moves r²SCAN's. The code is our DFT code, but for the crystal, the spin–orbit shifts and the glass's ε∞, which are VASP's.", "check_against_measurements": {"summary": "This method failed its check, against 20 barriers for holes by photoemission on MoS₂ and WS₂ of one or more layers. A change of insulator was 1.31 eV off (root mean square), where 0.5 was allowed and predicting no change gives 1.28. The values were 1.0 eV off, and the worst, one each of TiO₂ and ZnO, 2.5 eV. Three changes of channel on silica were 0.95 eV off, against 0.57. Six conduction edges by internal photoemission were from 0.4 eV too low to 1.4 eV too high. These figures are from before hydrogen was tethered to the anions in the melt. The channel's gap, which the barrier for electrons subtracts, is unchecked, as are the density, the permittivity and the bonds.", "properties": {}}, "caveats": ["The barriers rest on the dipoles of the film's faces, which the potential and the assumed amount of hydrogen set, and the standard errors leave that out. The potential feels no long-range field, and nothing keeps a film unpolarised. So a stack's barriers are for the film's middle, between faces whose own can differ by 2 eV. An insulator that is grown on a sheet may meet it quite differently, and its screening of the sheet's gap isn't included.", "A stack has a gap if r²SCAN gives it over 0.3 eV at its one k-point. The others are averaged in, and the mean is unsound if they are the majority.", "By our own rule, a cell is partly crystallised if its cations' strongest Bragg peak is over half a perfect crystal's. Glassy ones have 0.15 to 0.4 of it, and some lie between.", "The hybrid's gaps of these glasses can miss those of real films by about 2 eV either way. Silica's is 9.9 eV against a measured 8.9 (Afanas'ev and Stesmans, 2000).", "The quick quench leaves defects in some films, such as molecules of water, or silicon with under four anions."], "this_stack": {"electron_barrier_ev": 1.525, "hole_barrier_ev": 2.142, "r2scan_gap_at_one_k_point_ev": 2.139}, "mean_of_all_stacks": {"electron_barrier_ev": 1.672, "hole_barrier_ev": 1.987, "percent_with_a_gap": 100.0}, "partly_crystallised": false, "strongest_bragg_peak_of_the_cations": 0.238, "closest_pair_across_without_hydrogen": {"atoms": "S–O", "angstrom": 3.13}, "hydrogens_on_no_anion": 0, "quench_ps": 14.1, "structure_from_learned_potential": {"lattice_angstrom": [[11.0, 0.0, 0.0], [-5.5, 9.526, 0.0], [0.0, 0.0, 25.464]], "sites_fractional": [["Mo", 0.1748, 0.6765, 0.0577], ["S", 0.8423, 0.3429, 0.9963], ["S", 0.8426, 0.3443, 0.1182], ["Mo", 0.3405, 0.0084, 0.0579], ["S", 0.0094, 0.6775, 0.9963], ["S", 0.0081, 0.6769, 0.1188], ["Mo", 0.1745, 0.1755, 0.0585], ["S", 0.8423, 0.8442, 0.9963], ["S", 0.8415, 0.8434, 0.1185], ["Mo", 0.3414, 0.5096, 0.0579], ["S", 0.0089, 0.1764, 0.997], ["S", 0.0072, 0.1766, 0.119], ["Mo", 0.5081, 0.8437, 0.0577], ["S", 0.1752, 0.5099, 0.9967], ["S", 0.1746, 0.5102, 0.1188], ["Mo", 0.508, 0.3434, 0.0577], ["S", 0.1749, 0.01, 0.997], ["S", 0.1739, 0.0083, 0.1191], ["Mo", 0.6759, 0.6777, 0.0571], ["S", 0.3406, 0.3415, 0.9974], ["S", 0.3421, 0.3437, 0.1194], ["Mo", 0.8414, 0.0094, 0.0576], ["S", 0.5085, 0.6776, 0.9971], ["S", 0.5092, 0.6776, 0.1185], ["Mo", 0.6755, 0.1762, 0.0575], ["S", 0.3412, 0.8429, 0.9968], ["S", 0.3412, 0.8425, 0.1188], ["Mo", 0.8424, 0.5105, 0.057], ["S", 0.5075, 0.1759, 0.9969], ["S", 0.508, 0.1763, 0.1183], ["Mo", 0.0079, 0.843, 0.0576], ["S", 0.6742, 0.5096, 0.9962], ["S", 0.6762, 0.5118, 0.1176], ["Mo", 0.0088, 0.3433, 0.0576], ["S", 0.675, 0.0095, 0.9966], ["S", 0.675, 0.01, 0.1187], ["O", 0.945, 0.1194, 0.7294], ["O", 0.8052, 0.9383, 0.3842], ["O", 0.9883, 0.9685, 0.4954], ["O", 0.555, 0.9535, 0.4237], ["O", 0.174, 0.8545, 0.4841], ["Sc", 0.6044, 0.601, 0.5007], ["Ta", 0.6368, 0.8199, 0.4167], ["O", 0.3401, 0.3601, 0.6951], ["O", 0.1872, 0.4417, 0.6184], ["O", 0.5058, 0.6465, 0.2539], ["O", 0.3062, 0.9721, 0.6701], ["O", 0.9457, 0.7987, 0.6645], ["O", 0.6188, 0.4252, 0.4546], ["Sc", 0.5722, 0.4467, 0.714], ["O", 0.2752, 0.6902, 0.4512], ["O", 0.3652, 0.2736, 0.381], ["O", 0.4841, 0.976, 0.7658], ["Sc", 0.9554, 0.073, 0.4334], ["Ta", 0.3234, 0.0304, 0.5324], ["Sc", 0.4133, 0.2764, 0.4543], ["O", 0.1357, 0.421, 0.7272], ["O", 0.6764, 0.235, 0.2293], ["O", 0.8212, 0.8011, 0.2555], ["O", 0.5248, 0.7289, 0.4836], ["O", 0.8135, 0.941, 0.6333], ["Ta", 0.4898, 0.0542, 0.7002], ["O", 0.4142, 0.6386, 0.6954], ["O", 0.2026, 0.2653, 0.7959], ["Ta", 0.9176, 0.3278, 0.3871], ["O", 0.625, 0.3337, 0.3345], ["O", 0.0944, 0.7618, 0.3754], ["Sc", 0.3512, 0.9032, 0.428], ["O", 0.4518, 0.1336, 0.5865], ["Sc", 0.1976, 0.3032, 0.5441], ["O", 0.9734, 0.888, 0.7655], ["O", 0.3605, 0.3456, 0.5969], ["Sc", 0.8524, 0.9938, 0.5566], ["O", 0.1974, 0.12, 0.2974], ["Sc", 0.0663, 0.5167, 0.5801], ["O", 0.2799, 0.1718, 0.5148], ["O", 0.5718, 0.5607, 0.3348], ["Sc", 0.1279, 0.785, 0.6429], ["O", 0.1308, 0.2958, 0.4589], ["O", 0.2751, 0.3876, 0.2861], ["O", 0.0971, 0.8412, 0.2787], ["O", 0.6925, 0.0498, 0.5597], ["O", 0.4437, 0.6878, 0.8041], ["O", 0.8045, 0.7695, 0.5543], ["O", 0.3998, 0.4529, 0.4777], ["Ta", 0.6646, 0.6242, 0.2706], ["O", 0.5966, 0.5893, 0.6536], ["O", 0.2202, 0.5095, 0.5241], ["Ta", 0.0646, 0.5376, 0.7564], ["O", 0.7574, 0.9685, 0.4796], ["Ta", 0.6453, 0.0608, 0.487], ["O", 0.81, 0.1883, 0.4358], ["Ta", 0.7637, 0.3995, 0.2699], ["O", 0.3733, 0.4796, 0.8948], ["Sc", 0.6765, 0.2088, 0.5928], ["O", 0.9744, 0.491, 0.5056], ["O", 0.4962, 0.4521, 0.7887], ["O", 0.0145, 0.1736, 0.5641], ["Ta", 0.3702, 0.5015, 0.6377], ["Sc", 0.3359, 0.4744, 0.8222], ["Ta", 0.8868, 0.7126, 0.7961], ["O", 0.2405, 0.638, 0.3009], ["O", 0.9765, 0.6717, 0.5815], ["O", 0.7994, 0.7084, 0.8614], ["Sc", 0.6127, 0.7924, 0.6537], ["Sc", 0.055, 0.6531, 0.2985], ["Ta", 0.9907, 0.8136, 0.527], ["O", 0.7215, 0.8321, 0.7221], ["O", 0.156, 0.9404, 0.5766], ["O", 0.4976, 0.7469, 0.3615], ["Sc", 0.37, 0.7252, 0.5385], ["O", 0.4721, 0.6634, 0.5889], ["Ta", 0.9071, 0.9388, 0.699], ["Ta", 0.2044, 0.2465, 0.3481], ["O", 0.6735, 0.1684, 0.6694], ["O", 0.7153, 0.4431, 0.6611], ["O", 0.5089, 0.8927, 0.6759], ["Ta", 0.1647, 0.951, 0.3404], ["O", 0.6476, 0.4704, 0.2343], ["O", 0.0162, 0.6535, 0.805], ["O", 0.1533, 0.5071, 0.8222], ["O", 0.1056, 0.0519, 0.3892], ["O", 0.1314, 0.1001, 0.6817], ["O", 0.939, 0.5174, 0.2415], ["O", 0.8996, 0.6656, 0.4755], ["O", 0.4771, 0.225, 0.7039], ["Ta", 0.3815, 0.6002, 0.3151], ["O", 0.6829, 0.6752, 0.4277], ["O", 0.6859, 0.2486, 0.5094], ["Ta", 0.1408, 0.252, 0.7299], ["O", 0.8629, 0.339, 0.3201], ["Sc", 0.0623, 0.6428, 0.4417], ["O", 0.2309, 0.718, 0.5911], ["O", 0.0894, 0.4859, 0.4058], ["Ta", 0.2543, 0.4918, 0.4499], ["O", 0.3412, 0.9912, 0.3578], ["O", 0.8728, 0.3598, 0.6022], ["Sc", 0.8412, 0.3782, 0.6802], ["Sc", 0.6967, 0.5165, 0.3814], ["Sc", 0.7873, 0.623, 0.6206], ["O", 0.4264, 0.0993, 0.4614], ["O", 0.8826, 0.3927, 0.7569], ["O", 0.0292, 0.5796, 0.6822], ["O", 0.0212, 0.2314, 0.3655], ["O", 0.2997, 0.4686, 0.3748], ["O", 0.8467, 0.4573, 0.4152], ["O", 0.755, 0.5844, 0.7536], ["Ta", 0.4252, 0.7762, 0.7467], ["Sc", 0.3214, 0.1768, 0.6498], ["O", 0.8207, 0.5865, 0.3145], ["O", 0.2418, 0.7275, 0.7433], ["Ta", 0.7859, 0.4493, 0.496], ["O", 0.7, 0.4976, 0.5493], ["O", 0.4453, 0.934, 0.5168], ["H", 0.6129, 0.2031, 0.1997], ["H", 0.9202, 0.8286, 0.2587], ["H", 0.531, 0.2545, 0.334], ["H", 0.2826, 0.3576, 0.2514], ["H", 0.4185, 0.5607, 0.917], ["H", 0.1498, 0.5575, 0.8525], ["H", 0.576, 0.4969, 0.8119], ["H", 0.7301, 0.7356, 0.8676]]}, "structure_after_r2scan": {"lattice_angstrom": [[11.0, 0.0, 0.0], [-5.5, 9.526, 0.0], [0.0, 0.0, 25.464]], "sites_fractional": [["Mo", 0.2562, 0.6798, 0.062], ["S", 0.923, 0.3456, 0.0001], ["S", 0.9222, 0.3461, 0.1229], ["Mo", 0.4223, 0.0123, 0.0612], ["S", 0.0902, 0.6795, 0.0], ["S", 0.0891, 0.6797, 0.1228], ["Mo", 0.2562, 0.1796, 0.0615], ["S", 0.9232, 0.8468, 0.9998], ["S", 0.9229, 0.8456, 0.1225], ["Mo", 0.4226, 0.5123, 0.0616], ["S", 0.0894, 0.1797, 0.0003], ["S", 0.0894, 0.1791, 0.123], ["Mo", 0.5895, 0.8461, 0.0615], ["S", 0.2552, 0.513, 0.0011], ["S", 0.2561, 0.5126, 0.1233], ["Mo", 0.5892, 0.3463, 0.0613], ["S", 0.2561, 0.0131, 1.0], ["S", 0.2559, 0.0124, 0.1227], ["Mo", 0.7567, 0.6795, 0.0608], ["S", 0.4225, 0.346, 0.0001], ["S", 0.4227, 0.3459, 0.123], ["Mo", 0.9227, 0.0127, 0.0615], ["S", 0.5891, 0.6792, 0.9999], ["S", 0.5907, 0.6792, 0.1226], ["Mo", 0.7561, 0.1793, 0.0614], ["S", 0.4225, 0.8455, 0.0002], ["S", 0.4233, 0.8467, 0.1231], ["Mo", 0.9233, 0.5127, 0.0612], ["S", 0.5892, 0.1793, 0.0], ["S", 0.5884, 0.1789, 0.1222], ["Mo", 0.0894, 0.8461, 0.0612], ["S", 0.7563, 0.5123, 0.9997], ["S", 0.7572, 0.5133, 0.1219], ["Mo", 0.089, 0.3458, 0.0618], ["S", 0.756, 0.0125, 0.0002], ["S", 0.756, 0.0129, 0.1229], ["O", 0.9084, 0.1185, 0.7284], ["O", 0.7927, 0.9619, 0.3882], ["O", 0.9463, 0.9582, 0.4953], ["O", 0.5219, 0.9533, 0.423], ["O", 0.1459, 0.8558, 0.4892], ["Sc", 0.571, 0.6024, 0.5032], ["Ta", 0.622, 0.8384, 0.4139], ["O", 0.3092, 0.3456, 0.6923], ["O", 0.168, 0.4232, 0.608], ["O", 0.4805, 0.6461, 0.2492], ["O", 0.2655, 0.9522, 0.6724], ["O", 0.9044, 0.7961, 0.6666], ["O", 0.5888, 0.4337, 0.4534], ["Sc", 0.5392, 0.4173, 0.71], ["O", 0.2474, 0.7034, 0.4498], ["O", 0.3627, 0.2992, 0.38], ["O", 0.492, 0.9634, 0.7539], ["Sc", 0.9506, 0.1013, 0.4431], ["Ta", 0.294, 0.0196, 0.5342], ["Sc", 0.3844, 0.2752, 0.4545], ["O", 0.1045, 0.415, 0.7178], ["O", 0.7038, 0.2473, 0.2398], ["O", 0.7922, 0.8027, 0.2496], ["O", 0.4516, 0.6878, 0.4709], ["O", 0.7904, 0.9576, 0.6303], ["Ta", 0.465, 0.0295, 0.6903], ["O", 0.395, 0.6306, 0.6837], ["O", 0.1705, 0.2611, 0.7925], ["Ta", 0.898, 0.3446, 0.3894], ["O", 0.625, 0.337, 0.3369], ["O", 0.0873, 0.7764, 0.3795], ["Sc", 0.321, 0.9073, 0.423], ["O", 0.4196, 0.1169, 0.5909], ["Sc", 0.1828, 0.3045, 0.5361], ["O", 0.896, 0.8731, 0.7673], ["O", 0.3282, 0.3178, 0.5948], ["Sc", 0.8201, 0.0062, 0.5522], ["O", 0.1709, 0.137, 0.305], ["Sc", 0.0385, 0.5014, 0.5779], ["O", 0.249, 0.1565, 0.5123], ["O", 0.5412, 0.5626, 0.3314], ["Sc", 0.0964, 0.777, 0.6424], ["O", 0.1583, 0.2986, 0.4429], ["O", 0.247, 0.3957, 0.2916], ["O", 0.0663, 0.8497, 0.2831], ["O", 0.6723, 0.0743, 0.5574], ["O", 0.4453, 0.6687, 0.7975], ["O", 0.7721, 0.7745, 0.5599], ["O", 0.3739, 0.4421, 0.4899], ["Ta", 0.6411, 0.6246, 0.2673], ["O", 0.565, 0.5658, 0.6488], ["O", 0.1822, 0.5023, 0.5177], ["Ta", 0.0622, 0.5538, 0.7535], ["O", 0.6959, 0.9495, 0.4829], ["Ta", 0.6067, 0.0731, 0.4869], ["O", 0.776, 0.1995, 0.4373], ["Ta", 0.7595, 0.4219, 0.27], ["O", 0.3644, 0.4702, 0.8926], ["Sc", 0.6548, 0.2363, 0.5961], ["O", 0.9386, 0.4916, 0.509], ["O", 0.4679, 0.4172, 0.7858], ["O", 0.9774, 0.1855, 0.5262], ["Ta", 0.3494, 0.4799, 0.6324], ["Sc", 0.321, 0.4613, 0.8205], ["Ta", 0.8514, 0.6969, 0.7903], ["O", 0.229, 0.6575, 0.2988], ["O", 0.9453, 0.6712, 0.5834], ["O", 0.7693, 0.6594, 0.8578], ["Sc", 0.5848, 0.7844, 0.6378], ["Sc", 0.0434, 0.6633, 0.3004], ["Ta", 0.9568, 0.8148, 0.5316], ["O", 0.6594, 0.8285, 0.7135], ["O", 0.1274, 0.9442, 0.5805], ["O", 0.4927, 0.767, 0.3539], ["Sc", 0.3376, 0.723, 0.5387], ["O", 0.4513, 0.6447, 0.5773], ["Ta", 0.8657, 0.9381, 0.697], ["Ta", 0.1875, 0.269, 0.3588], ["O", 0.6533, 0.1616, 0.6688], ["O", 0.69, 0.417, 0.6557], ["O", 0.4763, 0.8829, 0.654], ["Ta", 0.1395, 0.9686, 0.3418], ["O", 0.6257, 0.4664, 0.2341], ["O", 0.0111, 0.6785, 0.7922], ["O", 0.1496, 0.5111, 0.8179], ["O", 0.0882, 0.0654, 0.3959], ["O", 0.0856, 0.0859, 0.6808], ["O", 0.9241, 0.5505, 0.2382], ["O", 0.8732, 0.6742, 0.4789], ["O", 0.4457, 0.2025, 0.6988], ["Ta", 0.3677, 0.6141, 0.3114], ["O", 0.6568, 0.6872, 0.4283], ["O", 0.6521, 0.2621, 0.5129], ["Ta", 0.1069, 0.2475, 0.7269], ["O", 0.8991, 0.4287, 0.3242], ["Sc", 0.0365, 0.6507, 0.4449], ["O", 0.1969, 0.7067, 0.5895], ["O", 0.0625, 0.4782, 0.4202], ["Ta", 0.2631, 0.5247, 0.4497], ["O", 0.3193, 0.0136, 0.3574], ["O", 0.8628, 0.3487, 0.608], ["Sc", 0.8259, 0.3643, 0.6853], ["Sc", 0.6613, 0.5211, 0.3804], ["Sc", 0.7592, 0.61, 0.6227], ["O", 0.4183, 0.1015, 0.4645], ["O", 0.8788, 0.4044, 0.7602], ["O", 0.0078, 0.5845, 0.6822], ["O", 0.99, 0.2457, 0.3663], ["O", 0.2844, 0.4937, 0.3751], ["O", 0.8241, 0.4763, 0.4172], ["O", 0.7251, 0.5688, 0.7456], ["Ta", 0.4437, 0.7652, 0.7404], ["Sc", 0.2804, 0.147, 0.6499], ["O", 0.7865, 0.5993, 0.3135], ["O", 0.255, 0.717, 0.7402], ["Ta", 0.7561, 0.4567, 0.4941], ["O", 0.671, 0.5032, 0.5493], ["O", 0.4169, 0.9283, 0.5204], ["H", 0.64, 0.1519, 0.2301], ["H", 0.8914, 0.8333, 0.2549], ["H", 0.5301, 0.2589, 0.3339], ["H", 0.2464, 0.3498, 0.2592], ["H", 0.4004, 0.5465, 0.9173], ["H", 0.1386, 0.5466, 0.8511], ["H", 0.5472, 0.454, 0.8094], ["H", 0.7028, 0.6776, 0.8755]]}, "definitions": "The barrier for holes is the channel's valence edge less the insulator's, and that for electrons is the insulator's conduction edge less the channel's. By our own rule, the glass's valence edge passes over one filled level for every 20 anions, which in oxides usually puts it 0.2 to 0.7 eV under the highest, and with nitrogen can put it further. Its conduction edge passes over up to as many empty levels that are spread over fewer than ten atoms.", "run_times": ["r²SCAN and HSE06 on the channel in our DFT code, 2 runs (3 to 12 atoms): 8 to 30 s each on 16 vCPUs (AMD EPYC, Intel Xeon).", "melt, quench and vibrations of the glass with PET-MAD, 6 runs (102 atoms): 1,487 to 1,581 s each on 4 vCPUs (AMD EPYC).", "r²SCAN relaxation of the glass in our DFT code, 6 runs (102 atoms): 207 to 460 s each on 16 vCPUs (AMD EPYC).", "levels of the glass in our DFT code, once with HSE06 and twice with dielectric-dependent PBE0, 6 runs (102 atoms): 228 to 411 s each on 16 vCPUs (AMD EPYC).", "melt and quench of the film with PET-MAD, 16 runs (126 atoms): 1,460 to 3,200 s each on 4 vCPUs (AMD EPYC).", "relaxation of the sheet on the film with PET-MAD and D3, 16 runs (162 atoms): 313 to 910 s each on 4 vCPUs (AMD EPYC).", "r²SCAN+rVV10 relaxation of the stack in our DFT code, 15 runs (162 atoms): 59 to 222 s each on 16 vCPUs (AMD EPYC, Intel Xeon).", "r²SCAN+rVV10 relaxation of the stack in our DFT code, with no result as it stopped with an error, 2 runs: 212 to 232 s each on 16 vCPUs (Intel Xeon)."]}